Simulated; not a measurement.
{"formula": "Ti8Sn2Te", "space_group": "C2/m", "property": "Mössbauer parameters", "of": {"nucleus": "119Sn"}, "method": {"name": "r²SCAN", "program": "dft", "known_error": "In our tests its isomer shifts missed 27 measured ones by 0.12 mm/s on average, and its splittings were typically a quarter off, and too large for tin(II)."}, "notes": ["The parameters are for atoms at rest. Velocities are for the γ ray of 23.87 keV. The splitting has the sign of eQVzz, for the excited level's tabulated quadrupole moment Q of −132 mb (Stone, IAEA, INDC(NDS)-0833, 2021).", "The hyperfine field rests on the calculated magnetic order, leaves out its orbital and dipolar parts, and isn't given as a value. At Sb in Pd₂MnSb it was 15% too large (Phys. Rev. C 13, OSTI 7362589).", "The isomer shift is against CaSnO₃ or SnO₂, from the density at the nucleus by a straight line that is fitted to the measured shifts of 27 sites. How well it ranks similar crystals hasn't been tested.", "Spin–orbit coupling is left out, which can move the gradients at and beside Sn and Te. In our tests it moved some heavy elements' by next to nothing, and Bi's in Bi₂Se₃ by over half.", "The gradients are those of the magnetic state, whose order, uneven filling of the orbitals or slight distortion can give a site a gradient or an asymmetry that the structure's symmetry forbids.", "The remaining notes are on the crystal's structure and ground state.", "r²SCAN can give a metal moments that are too large, or that the real one lacks, and can choose the wrong order."], "structure": {"cell": {"a": 16.009, "b": 4.795, "c": 5.259, "beta": 94.64}, "sites": [["Ti", "4i", 0.089, 0, 0.5343], ["Ti", "4i", 0.1719, 0, 0.1045], ["Ti", "4i", 0.2656, 0, 0.6682], ["Ti", "4i", 0.4544, 0, 0.733], ["Sn", "4i", 0.3505, 0, 0.2099], ["Te", "2a", 0, 0, 0]], "relaxed_in": "r²SCAN", "starting_structure": "a calculated one from the Alexandria database"}, "values": {"sites": {"Sn": {"isomer_shift_mm_per_s": 1.57, "quadrupole_splitting_mm_per_s": -0.27, "Vzz_1e21_V_per_m2": 3.26, "asymmetry": 0.18, "Vzz_axis": "at 26° to its shortest bond (to Ti)", "contact_hyperfine_field_T": null}}}, "ground_state": {"method": "r²SCAN", "program": "dft", "energy_above_hull_meV_per_atom": 67, "magnetic_order": "antiferromagnetic"}, "notes_on_the_results": {"notes": ["At Sn the calculation gives a contact hyperfine field of size 4.8 T.", "By Löwdin's projections, Sn's valence shell holds 1.40 s and 3.38 p electrons, of which the p orbital along the axis of Vzz holds 1.10 electrons, and the two across it 1.14 each on average. These counts move charge from anions to cations, so they compare only between sites with like neighbours, and to about 0.03 electron. In our tests an imbalance of under 0.2 electron followed the gradient poorly. In a few test crystals an s electron was worth about +3.6 mm/s of shift, and a p electron −0.4."]}, "run_times": {"this_property": ["r²SCAN single point with electric field gradients, 2 runs (11 atoms, spin-polarised): 3.1 min (450 k-points) and 6.7 min (972 k-points) on 16 vCPUs (Intel Xeon).", "r²SCAN single point (11 atoms, 450 k-points, spin-polarised): 3.8 min on 16 vCPUs (Intel Xeon).", "Together these used 3.6 vCPU-hours."]}}